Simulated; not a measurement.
{"formula": "CuCr2Se4", "space_group": "Fd-3m", "property": "surface energy and work function", "of": {"face": "(1 0 0)", "terminations": ["Cr2Se4, with Cu at 1.30 Å beneath it as cut", "Cu, with Cr2Se4 at 1.30 Å beneath it as cut"]}, "method": {"name": "r²SCAN on a slab", "program": "dft", "known_error": "In our r²SCAN tests on four faces of Fe and Ni, work functions were 0.25 to 1.0 eV too low, and Fe's mean surface energy matched measurement; other magnets' are untested."}, "notes": ["The slab was started in the crystal's magnetic order, and no other was tried at the face.", "The surface stress is rough: in our test on one face of a metal, it went from 0.8 to 1.9 N/m with the mesh and the thickness.", "The moments are sizes, for each element's outermost atoms, however deep those lie. Each is within a sphere whose radius is about 0.4 of its atom's shortest bond, so a change in that bond at the face changes the value by that alone.", "The cut breaks 7.4 Cr–Se (2.52 Å) and 3.7 Cu–Se (2.37 Å) bonds per nm², for the two new faces together.", "The slab's two sides differ, so its energy and stress are their means, and any pair of numbers is in the order of the terminations.", "The slab is bare and stoichiometric. A learned potential (PET-OMat) chose its cut and starting positions, from which r²SCAN relaxed it, with its middle held. A reconstruction may have been missed, and no other thickness was tried.", "The remaining notes are on the crystal's structure and ground state.", "Without a U, r²SCAN can turn an insulating sulfide or selenide with moments into a metal, as r²SCAN did GaV₄S₈ in our tests, though most such metals had no gap in HSE06 either.", "r²SCAN can give a metal moments that are too large, or that the real one lacks, and can choose the wrong order."], "caution": "Some of these results are doubtful; see the notes after them.", "values": {"mean_surface_energy_J_per_m2": 0.66, "work_function_eV": [5.57, 5.48], "mean_tensile_surface_stress_averaged_over_directions_N_per_m": 0.3, "outer_atoms_move_out_from_slab_middle_A": [{"Se": 0.04, "Cr": -0.16}, {"Cu": -2.01}], "moment_within_spheres_of_topmost_atoms_μB": [{"Cr": 2.75}, {"Cr": 2.74}], "their_moment_within_spheres_in_the_crystal_μB": [{"Cr": 2.86}, {"Cr": 2.86}]}, "structure": {"origin_choice": 2, "cell": {"a": 10.375}, "sites": [["Cu", "8a", 0.125, 0.125, 0.125], ["Cr", "16d", 0.5, 0.5, 0.5], ["Se", "32e", 0.2571, 0.2571, 0.2571]], "relaxed_in": "r²SCAN", "starting_structure": "a measured one from the Crystallography Open Database", "slab": {"atoms": 28, "thickness_A": 10.4, "surface_cell": {"a": 7.34, "b": 7.34, "gamma": 90.0}}}, "ground_state": {"method": "r²SCAN", "program": "dft", "energy_above_hull_meV_per_atom": 0, "magnetic_order": "ferromagnetic"}, "notes_on_the_results": {"notes": ["Relaxing forms new Cu–Se bonds of 2.61 Å in place of severed ones.", "It moves Cu atoms by up to 2.0 Å, so the values are of a face that has rearranged, and may no longer end as it was cut."]}, "run_times": {"this_property": ["The learned potential PET-OMat, first guess at the structure, which DFT may not use (14 atoms): 11 s on 4 vCPUs (AMD EPYC).", "The learned potential PET-OMat, screening and relaxations of candidate slabs, 3 runs (at most 96 atoms): from 1.9 min (1 face) to 3.7 min (7 faces) on 16 vCPUs (AMD EPYC), summing to 7.5 min.", "r²SCAN relaxation in a fixed cell (28 atoms, 25 k-points, spin-polarised, cell with vacuum, 4 steps): 1.8 min on 4 vCPUs (AMD EPYC 9R45).", "r²SCAN relaxation in a fixed cell, 4 runs (spin-polarised, cell with vacuum): from 72 s (28 atoms, 25 k-points, 5 steps) to 15 min (84 atoms, 12 k-points, 5 steps) on 16 vCPUs, summing to 20 min.", "r²SCAN single point, 2 runs (spin-polarised, cell with vacuum): 6 s (28 atoms, 64 k-points) and 8 s (56 atoms, 40 k-points) on one H100 GPU.", "r²SCAN single point, 8 runs (spin-polarised): from 69 s (14 atoms, 832 k-points) to 17 min (84 atoms, 24 k-points, cell with vacuum) on 16 vCPUs, summing to 31 min.", "Together these used 16 vCPU-hours and 15 s of an H100.", "These runs were for 5 cuts of its faces together."]}}